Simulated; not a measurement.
{"formula": "Tl2BiAuCl6", "space_group": "P1", "property": "spin–orbit splittings at the band edges", "method": {"name": "r²SCAN with spin–orbit coupling", "program": "dft", "known_error": "In our tests on 11 semiconductors with no atom heavier than tellurium, r²SCAN's split-off energies were typically 5% under the measured ones (in Carrier and Wei, arXiv:cond-mat/0403409), while its gaps are usually too narrow, and its spin splittings have had only one test against measurement (Sakano et al., arXiv:1205.3005)."}, "notes": ["The bands, and so the gap, were made self-consistent with spin–orbit coupling, with no atom moved.", "Coordinates of k are in the reciprocal axes of the conventional cell.", "The remaining notes are on the crystal's structure and ground state.", "Without spin–orbit coupling, the gap in r²SCAN+rVV10 of a compound of Pb, Bi or Po can be far wider than the real one, as it is in PbTe and Bi₂Te₃.", "With spin–orbit coupling a gap in r²SCAN+rVV10 is usually too narrow, so it needn't be nearer the real one than the gap without."], "caution": "The crystal's structure or ground state is in some doubt; see the notes after the results.", "values": {"r²SCAN_gap_without_the_coupling_eV": 2.56, "r²SCAN_gap_with_the_coupling_eV": 2.36, "valence_top_at": "near k = (0.02, −0.42, 0.54)", "conduction_bottom_at": "near k = (0.02, −0.48, 0.5)", "valence_spin_splitting_meV": 12, "valence_spin_splitting_coefficient_α_eV_Å": 0.09, "conduction_spin_splitting_meV": 18, "conduction_spin_splitting_coefficient_α_eV_Å": 0.37}, "structure": {"cell": {"a": 7.397, "b": 7.154, "c": 7.518, "alpha": 84.6, "beta": 119.62, "gamma": 120.92}, "sites": [["Tl", "1a", 0, 0, 0], ["Tl", "1a", 0.0989, 0.5302, 0.5975], ["Bi", "1a", 0.5791, 0.7577, 0.3284], ["Au", "1a", 0.3461, 0.2494, 0.8065], ["Cl", "1a", 0.1017, 1.0299, 0.4764], ["Cl", "1a", 0.1078, 0.4886, 0.1589], ["Cl", "1a", 0.5261, 0.927, -0.0195], ["Cl", "1a", 0.6139, 0.4533, 0.1449], ["Cl", "1a", 0.6289, 0.056, 0.5515], ["Cl", "1a", 0.7162, 0.5787, 0.6647]], "relaxed_in": "r²SCAN+rVV10", "starting_structure": "a calculated one from the Alexandria database"}, "ground_state": {"method": "r²SCAN+rVV10", "program": "dft", "energy_above_hull_meV_per_atom": 64, "magnetic_order": "none"}, "notes_on_the_results": {"notes": ["Without the coupling, neither edge is a threefold level that lies clear of the other bands, so no split-off energy is given.", "Spins at the valence edge: the band's two branches lie 12 meV apart. The edge lies 0.121 Å⁻¹ from the zone-boundary point k = (0, 0.5, −0.5), where time reversal makes them meet, and 5.9 meV higher than the band there. Near that point they part by 2αk, with a linear coefficient α of 0.09 eV Å roughly along [1 3 −1], under 0.05 roughly along [3 1 1], and next to nothing at right angles to both. The spins turn the opposite way to k as k goes round the point, in Dresselhaus's pattern. Their component along any one axis makes up at most 81% of their squared length, with each direction of k weighted by its splitting squared. Rashba's pattern makes up 10% of the spins' squared length, with the same weights.", "Spins at the conduction edge: the band's two branches lie 18 meV apart. The edge lies 0.040 Å⁻¹ from the zone-boundary point k = (0, 0.5, −0.5), where time reversal makes them meet, and 4.0 meV lower than the band there. Near that point they part by 2αk, with a linear coefficient α of 0.37 eV Å roughly along [1 0 2], 0.20 roughly along [3 2 0], and 0.08 at right angles to both. The edge's offset is partly in a direction with less splitting, and parts the levels only as 0.024 Å⁻¹ would at the largest α. The spins mix Rashba's pattern with a radial one. Their component along any one axis makes up at most 76% of their squared length, with each direction of k weighted by its splitting squared. Rashba's pattern makes up 38% of the spins' squared length, with the same weights.", "The remaining notes are on the crystal's structure and ground state.", "The crystal's relaxation moved far from the starting structure."]}, "run_times": {"this_property": ["r²SCAN single point (10 atoms, 36 k-points): 9 s on 4 vCPUs (Intel Xeon).", "r²SCAN single point (10 atoms, 150 k-points): 20 s on 16 vCPUs (Intel Xeon).", "r²SCAN single point with band energies (10 atoms, 36 k-points, bands at 156 k-points): 27 s on 16 vCPUs (Intel Xeon).", "r²SCAN single point with band energies, 2 runs (10 atoms, 36 k-points): 13 s (bands at 15 k-points) and 27 s (bands at 24 k-points) on 4 vCPUs (Intel Xeon).", "r²SCAN+SOC single point with band energies (10 atoms, 36 k-points, with a search for the band edges over many further k-points): 2.2 min on 16 vCPUs (Intel Xeon).", "Together these used 51 vCPU-minutes."]}}